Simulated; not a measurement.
{"formula": "Hf2TiC2", "space_group": "C2/m", "property": "Bader charges", "method": {"name": "r²SCAN, with Bader's analysis of the density", "program": "our DFT code", "known_error": "In our tests on over 100 crystals, our DFT code's and VASP's mean charges of an element differed by 0.01 e in the median, and by about 0.3 e at most, in perchlorates, where our DFT code's match a calculation with all the electrons."}, "notes": ["Sites are numbered by element in the order of the structure's list, and are given only where an element's atoms differ by 0.05 e or more.", "A Bader charge is not an oxidation state: in a salt it's usually smaller, and in an alloy it also counts how the atoms share the space.", "Our own script averages the atoms' charges, and gives any maximum of the density on a bond between two like atoms of a non-metal or metalloid to those atoms.", "Electrons between the atoms, as in an electride, count as an atom's unless the density has a maximum there.", "The values leave out spin–orbit coupling."], "values": {"mean_charges_e": {"Hf": 1.6, "Ti": 1.22, "C": -2.22}, "charges_of_unlike_sites_e": {"Hf1": 1.41, "Hf2": 1.8}, "mean_basin_volumes_Å3": {"Hf": 14.4, "Ti": 12.8, "C": 14.3}}, "structure": {"cell": {"a": 10.294, "b": 4.62, "c": 6.375, "beta": 112.37}, "sites": [["Hf", "4i", 0.016, 0, 0.251], ["Hf", "4i", 0.3318, 0, 0.9137], ["Ti", "4i", 0.347, 0, 0.4046], ["C", "4i", 0.1709, 0, 0.0887], ["C", "4i", 0.4957, 0, 0.7382]], "relaxed_in": "r²SCAN", "starting_structure": "a calculated one from the Alexandria database"}, "ground_state": {"method": "r²SCAN", "program": "our DFT code", "energy_above_hull_meV_per_atom": 50, "magnetic_order": "none"}, "run_times": {"this_property": ["Our DFT code, r²SCAN single point with Bader charges (10 atoms, 672 k-points): 17 s on 16 vCPUs (AMD EPYC)."]}}